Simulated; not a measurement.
{"step": "CHCHCHCHCH* → CHCHCH* + C2H2*", "face": "Cu(111)", "about": "Part of a network of reactions for the thermal atomic layer deposition of Cu on itself. The slab was cut from the crystal at rev-vdW-DF2's lattice (a = 3.608 Å), and is 6.2 Å thick, with its lowest 50% of atoms held. In rev-vdW-DF2's tests of this slab with Cl, CO and an adatom, a finer k-mesh than the energies' moved an energy of adsorption by up to 0.02 eV (1.4%), a wider cell (where the site was the same) by 0.03 eV (2.2%), and more held layers by 0.04 eV (3.0%), where the percentages are of those energies' mean size.", "method": "Plane-wave PAW DFT in our DFT code. rev-vdW-DF2 made the structures and vibrations, from starts that learned potentials proposed, and r²SCAN+rVV10, optB88-vdW and RPBE are single points on those structures. optB88-vdW is close kin to rev-vdW-DF2, so their agreement shows little, and RPBE has no dispersion, so it binds large fragments too weakly. A star marks what is adsorbed. Each fragment is alone in its cell on a clean face, where a film that grows is crowded and rough. Energies are electronic, with no zero-point energy unless they say so. The slab is Cu64, with its lowest 32 atoms held, in a cell of 0.90 nm² by 22.5 Å, with a dipole correction. Its k-mesh is 2×2 shifted for structures and 4×4 shifted for energies, which are extrapolated from a Gaussian smearing of 0.2 eV. Each energy had a search for lower electronic states. rev-vdW-DF2's also tested for a magnet, and the other methods have spin only where it found one. Wavenumbers are with the slab held still, so by the reduced mass the stretch of a bond to one of its atoms is too low, by up to about half where that atom is much the lighter. Reactants and products are each at their lowest found, and apart, from runs that aren't among those timed here. Atoms count as bonded within 1.22 times the sum of their covalent radii plus 0.1 Å, and hollows of different stacking aren't told apart.", "search": "The learned potential PET-MAD began 18 scans and 40 guesses with the bonds half made, and refined the lowest, which it also tried at 24 other places. Another learned potential climbed from 32 copies of the lowest tops. DFT tried 1 of the lowest paths, and a lower one may exist. Moves between sites and conformers are taken to be faster than the step. One calculator jumped between all these structures, which is the likely cause of any warning on its trajectory's energy.", "known_errors": ["Against 15 barriers of small molecules on Ru, Rh, Ir and NiAl, derived from measurements (three are those of functionals that match molecular beams, one of them RPBE), the mean absolute error was 0.41 eV (46% of the mean size) in rev-vdW-DF2, 0.50 (55%) in r²SCAN+rVV10, 0.35 (39%) in optB88-vdW and 0.16 (18%) in RPBE. On average rev-vdW-DF2 put the 7 from the gas 0.56 eV (77%) too low, the 5 splittings on the surface 0.29 eV (31%) too low and the 3 recombinations 0.28 eV (22%) too high. In rev-vdW-DF2, 29 differences between them of over 0.2 eV (0.87 on average) were 58% off, and 86% had the right sign. So rev-vdW-DF2 missed our pass mark (0.2 eV and 25%, with differences under 50% off and 85% right in sign). RPBE met it. Trends between faces are barely tested. No measured case had a halogen, a precursor or a large ligand, or was on Mo or a silicide.", "A random 162 steps were searched again on PET-MAD alone, about three times as hard and from another seed. In rev-vdW-DF2 its top was over 0.1 eV lower (about 14% of a typical barrier) in 24, and that much higher in 11. Only 10 of the lower ones were converged saddles that lead to the products, and those were at most 0.5 eV lower.", "As a test of the program alone, VASP made r²SCAN+rVV10 single points on the same structures for 1099 steps of smaller fragments without spin. Its barriers differed from our DFT code's by a mean 0.004 eV (0.6% of their mean size), and by at most 0.03."], "outcome": "The top is a saddle that was converged on DFT's forces, with a negative curvature along its mode. DFT relaxations from its two sides gave the structures before and after it. Those could stop at 0.05 eV/Å, so either may be a shelf and no true minimum.", "top_above_the_reactants_eV": {"rev-vdW-DF2": 1.37, "r²SCAN+rVV10": 1.36, "optB88-vdW": 1.39, "RPBE": 1.41, "range": "0.05 eV, 4% of their mean size (0.03 eV without RPBE)"}, "reaction_energy_eV": {"rev-vdW-DF2": 0.82, "r²SCAN+rVV10": 0.67, "optB88-vdW": 0.86, "RPBE": 0.81, "range": "0.19 eV, 24% of their mean size (0.19 eV without RPBE)", "signs": "agree"}, "rates": {"about": "By transition-state theory, at kT/h over the highest in free energy of the top and the two sides, with no tunnelling, diffusion or count of equivalent paths. Where two fragments meet, a constant is per site, and is to be multiplied by both coverages. The adsorbate's atoms vibrate harmonically on a rigid slab, with imaginary modes and those under 50 cm⁻¹ raised to that, which understates the entropy of what is loosely bound.", "°C": [200, 300, 400], "forward": {"rev-vdW-DF2_zero_point_change_to_the_top_eV": -0.07, "rev-vdW-DF2_prefactor_over_the_top_at_300_°C_per_s": "7.8e+12", "log10_rate_constant_per_s": {"rev-vdW-DF2": [-0.9, 1.5, 3.3], "r²SCAN+rVV10": [-0.9, 1.6, 3.3], "optB88-vdW": [-1.2, 1.3, 3.1], "RPBE": [-1.4, 1.1, 2.9], "range": [0.5, 0.5, 0.4], "range_without_RPBE": [0.3, 0.3, 0.2]}}, "backward": {"rev-vdW-DF2_zero_point_change_to_the_top_eV": 0.01, "rev-vdW-DF2_prefactor_over_the_top_at_300_°C_per_s": "4.4e+12", "log10_rate_constant_per_s": {"rev-vdW-DF2": [6.7, 7.8, 8.5], "r²SCAN+rVV10": [5.2, 6.5, 7.4], "optB88-vdW": [6.9, 7.9, 8.6], "RPBE": [6.1, 7.3, 8.1], "range": [1.7, 1.4, 1.2], "range_without_RPBE": [1.7, 1.4, 1.2]}}}, "in_rev-vdW-DF2": {"apart": {"CHCHCHCHCH*": "C to 3 Cu (×2); C to 1 Cu (×3); H to 1 Cu", "C2H2*": "C to 3 Cu (×2)", "CHCHCH*": "C to 3 Cu (×2); C to 1 Cu"}, "along_the_path": {"before": {"eV_against_the_top_on_the_structures_mesh": -1.15, "parting_C5–C7_Å": 1.45, "bonded": "C to 3 Cu (×2); C to 1 Cu (×3)"}, "top": {"eV_against_the_top_on_the_structures_mesh": 0.0, "parting_C5–C7_Å": 2.19, "bonded": "C to 3 Cu (×2); C to 1 Cu; C to 2 Cu (×2)"}, "after": {"eV_against_the_top_on_the_structures_mesh": -0.15, "parting_C5–C7_Å": 2.87, "bonded": "C to 3 Cu (×4); C to 1 Cu"}}, "at_the_top": {"bonds_to_the_slab_Å": {"C1–Cu(s)": [1.97, 2.2, 2.32], "C3–Cu(s)": [2.19], "C5–Cu(s)": [1.98, 2.16, 2.28], "C7–Cu(s)": [1.99, 2.19], "C9–Cu(s)": [1.99, 2.09]}, "own_bonds_Å": {"C1–C3": 1.41, "C3–C5": 1.44, "C7–C9": 1.37}, "bader_charge_e": -1.17, "bader_charges_e": {"C1": -0.38, "C3": -0.07, "C5": -0.35, "C7": -0.26, "C9": -0.34}, "work_function_eV": {"clean": 5.02, "with_it": 4.26}, "d_band_centre_of_the_bonded_atoms_when_clean_eV": -2.44, "largest_move_of_a_slab_atom_Å": 0.15, "wavenumbers_cm-1": "220i 128 195 216 240 310 337 379 406 424 499 610 651 725 794 852 906 949 1003 1073 1093 1165 1236 1264 1352 2953 2972 2989 3001 3027", "structure_Å": "C1 0.00 0.00 1.60; H2 0.67 0.59 2.24; C3 -0.33 -1.25 2.15; H4 0.14 -1.56 3.09; C5 -1.24 -2.19 1.55; H6 -1.48 -3.07 2.16; C7 -3.36 -1.66 1.70; H8 -3.27 -0.97 2.55; C9 -4.20 -2.74 1.59; H10 -4.88 -3.01 2.41; Cu(s) 1.57 0.69 0.03; Cu(s) 0.40 -1.55 0.10; Cu(s) -0.98 0.77 0.08; Cu(s) -0.95 -3.70 0.03; Cu(s) -2.29 -1.45 0.04; Cu(s) -4.82 -1.44 0.09; Cu(s) -3.58 -3.82 0.05"}}, "run_times": ["a search for a fragment's poses with the learned potential PET-MAD (74 atoms): 398 s on 16 vCPUs (AMD EPYC).", "a search for a step's saddles with the learned potential PET-MAD (74 atoms): 532 s on 16 vCPUs (AMD EPYC).", "rev-vdW-DF2 search for a saddle and its ends in our DFT code, with the learned potential PET-MAD choosing the steps (74 atoms): 548 s on 16 vCPUs (Intel Xeon).", "rev-vdW-DF2 relaxation of a slab in our DFT code (64 atoms): 33 s on 16 vCPUs (AMD EPYC).", "rev-vdW-DF2 single point on a slab in our DFT code, with a search for lower electronic states, 3 runs (64 to 74 atoms): 61 to 339 s each on 16 vCPUs (AMD EPYC, Intel Xeon).", "r²SCAN+rVV10 single point on a slab in our DFT code, with a search for lower electronic states, 2 runs (64 to 74 atoms): 156 to 210 s each on 16 vCPUs (AMD EPYC).", "optB88-vdW single point on a slab in our DFT code, with a search for lower electronic states, 2 runs (64 to 74 atoms): 51 to 60 s each on 16 vCPUs (AMD EPYC).", "RPBE single point on a slab in our DFT code, with a search for lower electronic states, 2 runs (64 to 74 atoms): 42 to 52 s each on 16 vCPUs (AMD EPYC).", "searches for saddles and their ends with a learned potential, and not DFT (74 atoms): 16 s on one shared H100.", "rev-vdW-DF2 force constants of an adsorbate by finite differences in our DFT code, 2 runs (74 atoms): 597 to 782 s each on 16 vCPUs (Intel Xeon)."]}